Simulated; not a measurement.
{"material": "amorphous Zr₈₁Ba₁₉ oxide", "nominal_atomic_percent": {"Ba": 6.76, "O": 64.41, "Zr": 28.83}, "how_its_cells_were_made": "The learned potential PET-MAD-S 1.6 cooled 6 melts of about 101 atoms (starting temperature 3800 to 4300 K) at 84 to 94 K/ps, with its pressure corrected to DFT's, to 45% of their starting temperature, and then to 300 K in a few ps. VASP, in r²SCAN+rVV10 without spin, then relaxed each glass's atoms and volume at 0 K. Springs kept the hot anions from pairing. So fast a quench leaves more disorder than a real glass has, and the composition may really crystallise or unmix.", "cell": "Number 1 of 6. One cell's values scatter about the glass's.", "atoms_in_the_cell": {"Ba": 7, "O": 65, "Zr": 29}, "structure": {"method": "A learned potential's quench, last relaxed in r²SCAN+rVV10 by our DFT code.", "cubic_cell_side_angstrom": 11.172, "positions_angstrom": {"Ba": [[2.87, 0.75, 6.26], [0.66, 8.04, 8.42], [1.01, 7.57, 1.23], [4.37, 6.03, 2.23], [6.35, 9.57, 5.69], [8.05, 4.83, 3.18], [9.87, 10.33, 6.48]], "O": [[2.01, 9.77, 1.81], [2.18, 5.62, 5.26], [9.46, 6.75, 1.53], [9.45, 7.08, 4.6], [7.32, 0.59, 7.17], [0.57, 3.7, 8.63], [8.78, 2.74, 8.86], [5.92, 3.7, 2.08], [7.82, 7.51, 10.47], [8.75, 5.66, 8.71], [10.3, 4.18, 11.16], [3.88, 5.48, 7.15], [6.9, 7.26, 2.27], [10.16, 1.65, 6.76], [6.57, 1.17, 2.57], [8.18, 9.96, 3.94], [3.95, 9.43, 5.3], [0.6, 0.2, 8.48], [2.98, 2.84, 7.76], [7.22, 6.79, 6.41], [1.41, 3.43, 0.55], [6.06, 5.88, 8.52], [1.34, 8.23, 5.86], [1.21, 0.95, 1.24], [7.72, 4.26, 6.75], [5.48, 1.2, 5.11], [11.02, 6.5, 10.29], [10.34, 0.55, 4.25], [2.81, 7.77, 3.58], [4.98, 6.62, 4.97], [7.53, 4.5, 10.93], [11.17, 6.0, 6.62], [2.0, 5.79, 8.66], [8.15, 9.45, 1.24], [11.04, 9.7, 10.99], [6.0, 3.87, 4.8], [6.4, 9.24, 8.3], [0.85, 5.68, 3.12], [10.55, 1.25, 10.59], [3.91, 0.79, 2.47], [2.57, 9.64, 9.9], [0.98, 3.25, 5.66], [8.27, 2.1, 4.59], [4.75, 0.23, 8.62], [0.22, 2.83, 3.11], [2.65, 1.48, 10.23], [6.42, 2.27, 9.68], [3.36, 2.99, 4.82], [5.09, 9.42, 2.08], [4.86, 1.77, 0.3], [8.72, 10.55, 9.24], [1.87, 10.91, 4.16], [10.78, 8.91, 3.07], [5.81, 10.09, 10.73], [3.76, 8.02, 7.87], [3.28, 3.59, 2.41], [5.67, 3.22, 7.54], [9.92, 0.42, 1.76], [2.67, 5.98, 11.06], [9.69, 4.44, 5.06], [9.22, 7.97, 7.51], [8.72, 2.71, 1.74], [7.48, 0.7, 0.14], [4.36, 4.18, 9.97], [4.92, 7.62, 10.5]], "Zr": [[4.9, 2.56, 3.62], [8.48, 0.65, 3.18], [4.42, 9.35, 9.24], [2.91, 2.1, 1.03], [7.26, 4.04, 8.83], [9.18, 5.89, 10.86], [4.32, 2.34, 9.18], [3.34, 7.49, 5.75], [9.29, 10.65, 11.13], [4.0, 6.04, 9.33], [3.34, 9.68, 3.3], [1.27, 11.1, 10.34], [6.85, 2.25, 6.12], [1.79, 4.0, 3.85], [7.5, 7.53, 8.41], [8.88, 8.2, 2.9], [6.95, 2.74, 0.64], [0.5, 10.78, 2.77], [10.73, 2.51, 1.12], [9.15, 5.84, 6.51], [10.36, 2.55, 5.01], [6.49, 8.3, 0.63], [10.59, 2.07, 8.65], [1.06, 4.87, 10.31], [5.75, 5.29, 6.34], [6.89, 0.23, 9.14], [1.99, 4.44, 7.07], [0.42, 6.84, 4.75], [5.52, 0.09, 1.28]]}}, "density": {"method": "The volume that VASP's r²SCAN+rVV10 gave after the learned potential's quench.", "known_error": "It was 4% from the measured density (root mean square) in 45 oxide glasses and dense films.", "g_per_cm3": 5.53}, "thermal_conductivity": {"method": "Calculated by the harmonic theory of Allen and Feldman, in r²SCAN+rVV10 without spin, by our plane-wave PAW DFT code. That relaxed the cell's atoms again at its volume, to 0.003 eV/Å, and found its force constants by perturbation theory, at 500 eV and Γ. They were interpolated to 4×4×4 wavevectors, with the long-ranged forces of the Born charges. A mode's diffusivity sums its couplings to the others by the heat flux, and we gave that sum's delta function a Gaussian's standard deviation of 1.1 meV, which is four spacings of the lower half of the modes. The modes have Bose–Einstein statistics, and the structure is frozen at every temperature. Anharmonicity, the long free paths of sound waves, any electrons' heat and a film's interfaces are left out.", "known_error": "It usually reads low, and it failed its check on films. For about 55 bulk oxide glasses at room temperature, it gave a median 0.8 of the measured value, and 0.65 to 1.1 for eight in ten. About a quarter of those were measured as diffusivities, which we multiplied by our own heat capacities. For 19 oxide and nitride films the median was 0.8 too, but that range was 0.5 to 1.6, and it predicted the changes between one laboratory's films no better than assuming none. In–Zn and In–Ga–Zn oxides read 0.45 to 0.75, and no oxide of Hf or Zr could be checked. Other temperatures are nearly unchecked, and the cold values can be much lower still, as Si₃N₄'s was at 100 K.", "at_300_k_w_per_m_k": 0.842, "along_x_y_and_z_at_300_k_w_per_m_k": [0.946, 0.767, 0.814], "by_temperature_w_per_m_k": {"100 K": 0.415, "150 K": 0.584, "200 K": 0.704, "250 K": 0.786, "300 K": 0.842, "400 K": 0.91, "500 K": 0.947, "600 K": 0.969}}, "dielectric_response": {"method": "Perturbation theory in r²SCAN+rVV10 by our DFT code, on a shifted 2×2×2 mesh, with the ions' part from the harmonic modes at Γ. One soft mode can dominate that part in a cell.", "known_error": "These weren't themselves checked against measurements. In 356 oxide cells both constants were a median 2% above those of a method in VASP, whose static constant erred by about 25% against measured oxides. That one was 1.6 to 1.8 times too high for five of nine films with much La or Zr, and only 0.4 to 0.6 of the four highest measured constants, those of Nb₂O₅, SrTa₂O₆, LaLuO₃ and a bismuth borate.", "electronic_dielectric_constant": 4.4, "static_dielectric_constant": 24.2, "mean_born_charges_e": {"Ba": 2.88, "O": -2.55, "Zr": 5.03}}, "run_times": ["r²SCAN+rVV10 relaxation, perturbation theory with a field and Allen–Feldman sums in our DFT code (101 atoms): 689 s on 16 vCPUs (AMD EPYC)."]}